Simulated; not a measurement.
{"series": "S, at the dangling bond that H127 leaves in a stack of SiO₂ on Si(110), and in stacks of the same bonding, by the channel's share of Ge", "what_changes": "the channel's share of Ge", "about": "These values are gathered from the members' own records, and the series may have further members that aren't given here. A pair of members is compared in the methods that have both. The methods disagree on it if two put it in opposite orders, each by more than any stated margin, and it's otherwise too close to tell if one is within that margin. Signs are counted likewise. A percentage is null where the mean size is within the margin. Agreement between methods doesn't show that they're right.", "quantities": [{"quantity": "the binding energy against the free atoms or radicals, in eV, with the Fermi level at mid-gap in the material that each member names", "methods_and_checks": [{"for": ["0%: a dangling bond on Si, backed by three O, with Si"], "about": "Plane-wave PAW DFT, with waves that fade out about a cutoff of 510 eV and end at 561, the one k-point (¼, ¼, ¼) and 0.01 eV of Gaussian smearing. The meta-GGA r²SCAN and the screened hybrid HSE06 each relaxed all the atoms, at a fixed lattice. The learned potential PET-MAD proposed the forms. Each defect is in its lowest held charge, and a group such as OH is whole unless a note says otherwise. A layer's band edges are calculated apart, in the same functional on a k-mesh, and lined up by the potential at its inner atoms. They are the bulk material's, and lack a thin layer's confinement, though a monolayer's are those of the lone sheet. A crystal's have r²SCAN's shift from spin–orbit coupling, which nothing else has, and a glass's lie in the tails of its bands. Against 10 measured activation energies of H₂'s reaction with dangling bonds and of the H's loss, with zero-point terms, HSE06 was 0.35 eV off on average (16% of their size). That missed our marks, but beat predicting no change between like cases. The others' mean misses were: HISS 0.36 eV (17%), r²SCAN 0.39 eV (18%). At the Si and Ge of a channel, its barriers counted from H₂ in the gas were on average 0.33 eV too low (21%), and its energies to free an H atom 0.48 eV too high (18%). Some of the measured barriers count from H₂ dissolved in the oxide, which could move that first error by 0.1 eV (6%) either way. Those are all in Si, SiGe, SiC or SiO₂, and no other material's, passivant's or step's energy was checked. r²SCAN's anharmonic X–H stretches were on average 2.6% from 12 measured ones, some of them on free surfaces. That failed our check, as it did no better between like cases than predicting no change. Against 10 measured levels of dangling bonds at Si and SiC under SiO₂, HSE06 was 0.58 eV off on average (28% of the gap). That failed our check, as it did no better between like cases than predicting no change. On Si its +1/0 levels were on average 0.31 eV too low (28%), and its 0/−1 levels 0.13 eV too high (12%). On SiC those of a C adatom over a second-layer C, which may not be the measured centre, were 2.01 eV too high (62%). Against 46 measured levels of main-group defects in bulk crystals, placed in the middle of such stacks' channels, HSE06 gave a value for 43, and was 0.13 eV off on average (7% of the gap). That missed our marks, but beat predicting no change between like cases. Against 24 measured levels of transition metals placed likewise, HSE06 was 0.18 eV off on average (13% of the gap). That passed our check. Against 9 measured levels in insulators, which are less surely assigned, HSE06 gave a value for 7, and was 0.54 eV off on average (8% of the insulator's calculated gap), mostly too low. That missed our marks, but beat predicting no change between like cases. Against 36 measured valence offsets at insulators, HSE06 was 0.73 eV off on average (36% of their size), mostly too low. That missed our marks, but beat predicting no change between like cases. HSE06's isotropic hyperfine couplings were a median of 22% from 9 measured ones. That missed our marks, but beat predicting no change between like cases. For SiO₂ on Si(110), the HSE06 barrier for holes from Si into amorphous SiO₂, as a mean over its interfaces, is 0.91 eV (20%) under the median of 4 laboratories' measurements. For SiO₂ on Si(110), the HSE06 barrier for electrons from the valence edge of Si into amorphous SiO₂, as a mean over its interfaces, is 0.33 eV (8%) under the median of 2 laboratories' measurements."}, {"for": ["25%: a dangling bond on Si, backed by three O, with Si₀.₇₅Ge₀.₂₅"], "about": "Plane-wave PAW DFT, with waves that fade out about a cutoff of 510 eV and end at 561, the one k-point (¼, ¼, ¼) and 0.01 eV of Gaussian smearing. The meta-GGA r²SCAN and the screened hybrid HSE06 each relaxed all the atoms, at a fixed lattice. The learned potential PET-MAD proposed the forms. Each defect is in its lowest held charge, and a group such as OH is whole unless a note says otherwise. A layer's band edges are calculated apart, in the same functional on a k-mesh, and lined up by the potential at its inner atoms. They are the bulk material's, and lack a thin layer's confinement, though a monolayer's are those of the lone sheet. A crystal's have r²SCAN's shift from spin–orbit coupling, which nothing else has, and a glass's lie in the tails of its bands. Against 10 measured activation energies of H₂'s reaction with dangling bonds and of the H's loss, with zero-point terms, HSE06 was 0.35 eV off on average (16% of their size). That missed our marks, but beat predicting no change between like cases. The others' mean misses were: HISS 0.36 eV (17%), r²SCAN 0.39 eV (18%). At the Si and Ge of a channel, its barriers counted from H₂ in the gas were on average 0.33 eV too low (21%), and its energies to free an H atom 0.48 eV too high (18%). Some of the measured barriers count from H₂ dissolved in the oxide, which could move that first error by 0.1 eV (6%) either way. Those are all in Si, SiGe, SiC or SiO₂, and no other material's, passivant's or step's energy was checked. r²SCAN's anharmonic X–H stretches were on average 2.6% from 12 measured ones, some of them on free surfaces. That failed our check, as it did no better between like cases than predicting no change. Against 10 measured levels of dangling bonds at Si and SiC under SiO₂, HSE06 was 0.58 eV off on average (28% of the gap). That failed our check, as it did no better between like cases than predicting no change. On Si its +1/0 levels were on average 0.31 eV too low (28%), and its 0/−1 levels 0.13 eV too high (12%). On SiC those of a C adatom over a second-layer C, which may not be the measured centre, were 2.01 eV too high (62%). Against 46 measured levels of main-group defects in bulk crystals, placed in the middle of such stacks' channels, HSE06 gave a value for 43, and was 0.13 eV off on average (7% of the gap). That missed our marks, but beat predicting no change between like cases. Against 24 measured levels of transition metals placed likewise, HSE06 was 0.18 eV off on average (13% of the gap). That passed our check. Against 9 measured levels in insulators, which are less surely assigned, HSE06 gave a value for 7, and was 0.54 eV off on average (8% of the insulator's calculated gap), mostly too low. That missed our marks, but beat predicting no change between like cases. Against 36 measured valence offsets at insulators, HSE06 was 0.73 eV off on average (36% of their size), mostly too low. That missed our marks, but beat predicting no change between like cases. HSE06's isotropic hyperfine couplings were a median of 22% from 9 measured ones. That missed our marks, but beat predicting no change between like cases."}], "members": [{"member": "0%: a dangling bond on Si, backed by three O, with Si", "note": "At mid-gap HSE06 has the charge +1 when bare, and 0 with the passivant. The stack was built round an H atom at this site, so a larger passivant may have less room than one that was there as the insulator grew.", "HSE06": 3.19, "HISS": 3.17, "r²SCAN": 3.57}, {"member": "25%: a dangling bond on Si, backed by three O, with Si₀.₇₅Ge₀.₂₅", "note": "At mid-gap HSE06 has the charge +1 when bare, and −1 with the passivant. The stack was built round an H atom at this site, so a larger passivant may have less room than one that was there as the insulator grew. Bare: In r²SCAN the search found a lower electronic state for charge −1, whose energy is given without a relaxation of its own.", "HSE06": 3.41, "HISS": 3.34, "r²SCAN": 3.86}], "agreement": {"margin": 0.05, "all methods": {"on_each_member's_sign": {"agree": 2, "disagree": 0}, "on_each_pair's_order": {"agree": 1, "disagree": 0}}, "HISS against HSE06": {"on_each_member's_sign": {"agree": 2, "disagree": 0}, "on_each_pair's_order": {"agree": 1, "disagree": 0}, "mean_difference": -0.045, "mean_absolute_difference_as_percent_of_the_mean_size": 1.4, "mean_absolute_difference_in_changes_between_members_as_percent_of_their_mean_size": 22.7}, "r²SCAN against HSE06": {"on_each_member's_sign": {"agree": 2, "disagree": 0}, "on_each_pair's_order": {"agree": 1, "disagree": 0}, "mean_difference": 0.415, "mean_absolute_difference_as_percent_of_the_mean_size": 12.6, "mean_absolute_difference_in_changes_between_members_as_percent_of_their_mean_size": 31.8}}}, {"quantity": "the energy that passivation takes up, in eV, with atoms exchanged with their elements and the Fermi level at mid-gap in the material that each member names", "methods_and_checks": [{"for": ["0%: a dangling bond on Si, backed by three O, with Si"], "about": "Plane-wave PAW DFT, with waves that fade out about a cutoff of 510 eV and end at 561, the one k-point (¼, ¼, ¼) and 0.01 eV of Gaussian smearing. The meta-GGA r²SCAN and the screened hybrid HSE06 each relaxed all the atoms, at a fixed lattice. The learned potential PET-MAD proposed the forms. Each defect is in its lowest held charge, and a group such as OH is whole unless a note says otherwise. A layer's band edges are calculated apart, in the same functional on a k-mesh, and lined up by the potential at its inner atoms. They are the bulk material's, and lack a thin layer's confinement, though a monolayer's are those of the lone sheet. A crystal's have r²SCAN's shift from spin–orbit coupling, which nothing else has, and a glass's lie in the tails of its bands. Against 10 measured activation energies of H₂'s reaction with dangling bonds and of the H's loss, with zero-point terms, HSE06 was 0.35 eV off on average (16% of their size). That missed our marks, but beat predicting no change between like cases. The others' mean misses were: HISS 0.36 eV (17%), r²SCAN 0.39 eV (18%). At the Si and Ge of a channel, its barriers counted from H₂ in the gas were on average 0.33 eV too low (21%), and its energies to free an H atom 0.48 eV too high (18%). Some of the measured barriers count from H₂ dissolved in the oxide, which could move that first error by 0.1 eV (6%) either way. Those are all in Si, SiGe, SiC or SiO₂, and no other material's, passivant's or step's energy was checked. r²SCAN's anharmonic X–H stretches were on average 2.6% from 12 measured ones, some of them on free surfaces. That failed our check, as it did no better between like cases than predicting no change. Against 10 measured levels of dangling bonds at Si and SiC under SiO₂, HSE06 was 0.58 eV off on average (28% of the gap). That failed our check, as it did no better between like cases than predicting no change. On Si its +1/0 levels were on average 0.31 eV too low (28%), and its 0/−1 levels 0.13 eV too high (12%). On SiC those of a C adatom over a second-layer C, which may not be the measured centre, were 2.01 eV too high (62%). Against 46 measured levels of main-group defects in bulk crystals, placed in the middle of such stacks' channels, HSE06 gave a value for 43, and was 0.13 eV off on average (7% of the gap). That missed our marks, but beat predicting no change between like cases. Against 24 measured levels of transition metals placed likewise, HSE06 was 0.18 eV off on average (13% of the gap). That passed our check. Against 9 measured levels in insulators, which are less surely assigned, HSE06 gave a value for 7, and was 0.54 eV off on average (8% of the insulator's calculated gap), mostly too low. That missed our marks, but beat predicting no change between like cases. Against 36 measured valence offsets at insulators, HSE06 was 0.73 eV off on average (36% of their size), mostly too low. That missed our marks, but beat predicting no change between like cases. HSE06's isotropic hyperfine couplings were a median of 22% from 9 measured ones. That missed our marks, but beat predicting no change between like cases. For SiO₂ on Si(110), the HSE06 barrier for holes from Si into amorphous SiO₂, as a mean over its interfaces, is 0.91 eV (20%) under the median of 4 laboratories' measurements. For SiO₂ on Si(110), the HSE06 barrier for electrons from the valence edge of Si into amorphous SiO₂, as a mean over its interfaces, is 0.33 eV (8%) under the median of 2 laboratories' measurements."}, {"for": ["25%: a dangling bond on Si, backed by three O, with Si₀.₇₅Ge₀.₂₅"], "about": "Plane-wave PAW DFT, with waves that fade out about a cutoff of 510 eV and end at 561, the one k-point (¼, ¼, ¼) and 0.01 eV of Gaussian smearing. The meta-GGA r²SCAN and the screened hybrid HSE06 each relaxed all the atoms, at a fixed lattice. The learned potential PET-MAD proposed the forms. Each defect is in its lowest held charge, and a group such as OH is whole unless a note says otherwise. A layer's band edges are calculated apart, in the same functional on a k-mesh, and lined up by the potential at its inner atoms. They are the bulk material's, and lack a thin layer's confinement, though a monolayer's are those of the lone sheet. A crystal's have r²SCAN's shift from spin–orbit coupling, which nothing else has, and a glass's lie in the tails of its bands. Against 10 measured activation energies of H₂'s reaction with dangling bonds and of the H's loss, with zero-point terms, HSE06 was 0.35 eV off on average (16% of their size). That missed our marks, but beat predicting no change between like cases. The others' mean misses were: HISS 0.36 eV (17%), r²SCAN 0.39 eV (18%). At the Si and Ge of a channel, its barriers counted from H₂ in the gas were on average 0.33 eV too low (21%), and its energies to free an H atom 0.48 eV too high (18%). Some of the measured barriers count from H₂ dissolved in the oxide, which could move that first error by 0.1 eV (6%) either way. Those are all in Si, SiGe, SiC or SiO₂, and no other material's, passivant's or step's energy was checked. r²SCAN's anharmonic X–H stretches were on average 2.6% from 12 measured ones, some of them on free surfaces. That failed our check, as it did no better between like cases than predicting no change. Against 10 measured levels of dangling bonds at Si and SiC under SiO₂, HSE06 was 0.58 eV off on average (28% of the gap). That failed our check, as it did no better between like cases than predicting no change. On Si its +1/0 levels were on average 0.31 eV too low (28%), and its 0/−1 levels 0.13 eV too high (12%). On SiC those of a C adatom over a second-layer C, which may not be the measured centre, were 2.01 eV too high (62%). Against 46 measured levels of main-group defects in bulk crystals, placed in the middle of such stacks' channels, HSE06 gave a value for 43, and was 0.13 eV off on average (7% of the gap). That missed our marks, but beat predicting no change between like cases. Against 24 measured levels of transition metals placed likewise, HSE06 was 0.18 eV off on average (13% of the gap). That passed our check. Against 9 measured levels in insulators, which are less surely assigned, HSE06 gave a value for 7, and was 0.54 eV off on average (8% of the insulator's calculated gap), mostly too low. That missed our marks, but beat predicting no change between like cases. Against 36 measured valence offsets at insulators, HSE06 was 0.73 eV off on average (36% of their size), mostly too low. That missed our marks, but beat predicting no change between like cases. HSE06's isotropic hyperfine couplings were a median of 22% from 9 measured ones. That missed our marks, but beat predicting no change between like cases."}], "members": [{"member": "0%: a dangling bond on Si, backed by three O, with Si", "note": "At mid-gap HSE06 has the charge +1 when bare, and 0 with the passivant. The stack was built round an H atom at this site, so a larger passivant may have less room than one that was there as the insulator grew."}, {"member": "25%: a dangling bond on Si, backed by three O, with Si₀.₇₅Ge₀.₂₅", "note": "At mid-gap HSE06 has the charge +1 when bare, and −1 with the passivant. The stack was built round an H atom at this site, so a larger passivant may have less room than one that was there as the insulator grew. Bare: In r²SCAN the search found a lower electronic state for charge −1, whose energy is given without a relaxation of its own.", "r²SCAN": -0.91}]}, {"quantity": "the level 0/−1 with the passivant, in eV over the valence edge of the material that each member names", "methods_and_checks": [{"for": ["0%: a dangling bond on Si, backed by three O, with Si"], "about": "Plane-wave PAW DFT, with waves that fade out about a cutoff of 510 eV and end at 561, the one k-point (¼, ¼, ¼) and 0.01 eV of Gaussian smearing. The meta-GGA r²SCAN and the screened hybrid HSE06 each relaxed all the atoms, at a fixed lattice. The learned potential PET-MAD proposed the forms. Each defect is in its lowest held charge, and a group such as OH is whole unless a note says otherwise. A layer's band edges are calculated apart, in the same functional on a k-mesh, and lined up by the potential at its inner atoms. They are the bulk material's, and lack a thin layer's confinement, though a monolayer's are those of the lone sheet. A crystal's have r²SCAN's shift from spin–orbit coupling, which nothing else has, and a glass's lie in the tails of its bands. Against 10 measured activation energies of H₂'s reaction with dangling bonds and of the H's loss, with zero-point terms, HSE06 was 0.35 eV off on average (16% of their size). That missed our marks, but beat predicting no change between like cases. The others' mean misses were: HISS 0.36 eV (17%), r²SCAN 0.39 eV (18%). At the Si and Ge of a channel, its barriers counted from H₂ in the gas were on average 0.33 eV too low (21%), and its energies to free an H atom 0.48 eV too high (18%). Some of the measured barriers count from H₂ dissolved in the oxide, which could move that first error by 0.1 eV (6%) either way. Those are all in Si, SiGe, SiC or SiO₂, and no other material's, passivant's or step's energy was checked. r²SCAN's anharmonic X–H stretches were on average 2.6% from 12 measured ones, some of them on free surfaces. That failed our check, as it did no better between like cases than predicting no change. Against 10 measured levels of dangling bonds at Si and SiC under SiO₂, HSE06 was 0.58 eV off on average (28% of the gap). That failed our check, as it did no better between like cases than predicting no change. On Si its +1/0 levels were on average 0.31 eV too low (28%), and its 0/−1 levels 0.13 eV too high (12%). On SiC those of a C adatom over a second-layer C, which may not be the measured centre, were 2.01 eV too high (62%). Against 46 measured levels of main-group defects in bulk crystals, placed in the middle of such stacks' channels, HSE06 gave a value for 43, and was 0.13 eV off on average (7% of the gap). That missed our marks, but beat predicting no change between like cases. Against 24 measured levels of transition metals placed likewise, HSE06 was 0.18 eV off on average (13% of the gap). That passed our check. Against 9 measured levels in insulators, which are less surely assigned, HSE06 gave a value for 7, and was 0.54 eV off on average (8% of the insulator's calculated gap), mostly too low. That missed our marks, but beat predicting no change between like cases. Against 36 measured valence offsets at insulators, HSE06 was 0.73 eV off on average (36% of their size), mostly too low. That missed our marks, but beat predicting no change between like cases. HSE06's isotropic hyperfine couplings were a median of 22% from 9 measured ones. That missed our marks, but beat predicting no change between like cases. For SiO₂ on Si(110), the HSE06 barrier for holes from Si into amorphous SiO₂, as a mean over its interfaces, is 0.91 eV (20%) under the median of 4 laboratories' measurements. For SiO₂ on Si(110), the HSE06 barrier for electrons from the valence edge of Si into amorphous SiO₂, as a mean over its interfaces, is 0.33 eV (8%) under the median of 2 laboratories' measurements."}, {"for": ["25%: a dangling bond on Si, backed by three O, with Si₀.₇₅Ge₀.₂₅"], "about": "Plane-wave PAW DFT, with waves that fade out about a cutoff of 510 eV and end at 561, the one k-point (¼, ¼, ¼) and 0.01 eV of Gaussian smearing. The meta-GGA r²SCAN and the screened hybrid HSE06 each relaxed all the atoms, at a fixed lattice. The learned potential PET-MAD proposed the forms. Each defect is in its lowest held charge, and a group such as OH is whole unless a note says otherwise. A layer's band edges are calculated apart, in the same functional on a k-mesh, and lined up by the potential at its inner atoms. They are the bulk material's, and lack a thin layer's confinement, though a monolayer's are those of the lone sheet. A crystal's have r²SCAN's shift from spin–orbit coupling, which nothing else has, and a glass's lie in the tails of its bands. Against 10 measured activation energies of H₂'s reaction with dangling bonds and of the H's loss, with zero-point terms, HSE06 was 0.35 eV off on average (16% of their size). That missed our marks, but beat predicting no change between like cases. The others' mean misses were: HISS 0.36 eV (17%), r²SCAN 0.39 eV (18%). At the Si and Ge of a channel, its barriers counted from H₂ in the gas were on average 0.33 eV too low (21%), and its energies to free an H atom 0.48 eV too high (18%). Some of the measured barriers count from H₂ dissolved in the oxide, which could move that first error by 0.1 eV (6%) either way. Those are all in Si, SiGe, SiC or SiO₂, and no other material's, passivant's or step's energy was checked. r²SCAN's anharmonic X–H stretches were on average 2.6% from 12 measured ones, some of them on free surfaces. That failed our check, as it did no better between like cases than predicting no change. Against 10 measured levels of dangling bonds at Si and SiC under SiO₂, HSE06 was 0.58 eV off on average (28% of the gap). That failed our check, as it did no better between like cases than predicting no change. On Si its +1/0 levels were on average 0.31 eV too low (28%), and its 0/−1 levels 0.13 eV too high (12%). On SiC those of a C adatom over a second-layer C, which may not be the measured centre, were 2.01 eV too high (62%). Against 46 measured levels of main-group defects in bulk crystals, placed in the middle of such stacks' channels, HSE06 gave a value for 43, and was 0.13 eV off on average (7% of the gap). That missed our marks, but beat predicting no change between like cases. Against 24 measured levels of transition metals placed likewise, HSE06 was 0.18 eV off on average (13% of the gap). That passed our check. Against 9 measured levels in insulators, which are less surely assigned, HSE06 gave a value for 7, and was 0.54 eV off on average (8% of the insulator's calculated gap), mostly too low. That missed our marks, but beat predicting no change between like cases. Against 36 measured valence offsets at insulators, HSE06 was 0.73 eV off on average (36% of their size), mostly too low. That missed our marks, but beat predicting no change between like cases. HSE06's isotropic hyperfine couplings were a median of 22% from 9 measured ones. That missed our marks, but beat predicting no change between like cases."}], "members": [{"member": "0%: a dangling bond on Si, backed by three O, with Si", "note": "The stack was built round an H atom at this site, so a larger passivant may have less room than one that was there as the insulator grew.", "HSE06": 0.66, "HISS": 0.94, "TASK": 0.12, "r²SCAN": 0.31}, {"member": "25%: a dangling bond on Si, backed by three O, with Si₀.₇₅Ge₀.₂₅", "note": "The stack was built round an H atom at this site, so a larger passivant may have less room than one that was there as the insulator grew. Bare: In r²SCAN the search found a lower electronic state for charge −1, whose energy is given without a relaxation of its own.", "HSE06": 0.38, "TASK": -0.13, "r²SCAN": 0.05}]}]}